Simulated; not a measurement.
{"formula": "CoO(SO4)", "space_group": "C2/c", "property": "magnetocrystalline anisotropy and orbital moments", "method": {"name": "r²SCAN with spin–orbit coupling, by second variation with a local stand-in for r²SCAN's exchange–correlation kernel in the spins' response", "program": "dft", "known_error": "On insulators with first-row d³ or high-spin d⁵ ions in our tests, it missed the measured anisotropy by up to 0.35 meV per magnetic atom."}, "notes": ["The finest k-mesh has 1,200 points, with 176 empty bands and a smearing of 0.1 eV.", "The remaining notes are on the crystal's structure and ground state.", "In our tests on oxides, the gap in r²SCAN with a U missed measured ones by 0.5 eV on average, and was about as often too wide as too narrow.", "r²SCAN+U can choose the wrong magnetic order, or give one to a crystal that really has none."], "caution": "Some of these results are doubtful; see the notes after them.", "structure": {"cell": {"a": 6.743, "b": 7.872, "c": 6.551, "beta": 113.26}, "sites": [["Co", "4a", 0, 0, 0], ["S", "4e", 0, 0.3285, 0.25], ["O", "4e", 0, 0.921, 0.25], ["O", "8f", 0.1042, 0.2172, 0.1339], ["O", "8f", 0.1704, 0.432, 0.4088]], "relaxed_in": "r²SCAN+U (U = 2.3 eV on Co)", "starting_structure": "a calculated one from the Alexandria database"}, "values": {"anisotropy_constant_MJ_per_m3": null}, "ground_state": {"method": "r²SCAN+U", "program": "dft", "energy_above_hull_meV_per_atom": 207, "magnetic_order": "antiferromagnetic"}, "notes_on_the_results": {"notes": ["None of the figures below is given as a value, since r²SCAN loses the gap that the crystal has in its ground state.", "Spin–orbit coupling is added to the collinear state by second variation. In r²SCAN the spin moments within atomic spheres are Co ±2.05 μB. This calculation leaves out the U, so its moments and gap differ from the ground state's.", "The easiest direction comes out as [1 0 0.71]. Spins along [−0.39 0 1] cost 1.10 meV per magnetic atom more, and along b, the hardest, 1.30. The barrier between the first two is K = 2.21 MJ/m³, to within about 0.35 from the k-points and their smearing.", "Orbital moments within atomic spheres, in second variation, with the spins along [1 0 0.71] and then along [−0.39 0 1], and positive where parallel to the atom's spin: Co 0.034 and 0.059 μB.", "In the calculated order, spins are opposed in all of the Co–Co pairs at 3.28 Å. The real crystal's pattern can be another.", "The remaining notes are on the crystal's structure and ground state.", "Against the structure on which the magnetic orders were first compared, the lowest one's relaxation strains the crystal by up to 1.1%."]}, "run_times": {"this_property": ["r²SCAN single point with force-theorem magnetic anisotropy, 2 runs (28 atoms, 150 k-points, spin-polarised): 1.9 min and 7.2 min (1,200-point k-mesh for the non-self-consistent bands) on 16 vCPUs (AMD EPYC).", "pymatgen, Ewald sums of magnetic dipoles: 1 s on 4 vCPUs (Intel Xeon).", "Together these used 2.5 vCPU-hours."]}}